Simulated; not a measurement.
{"formula": "Co4B2S6O25", "space_group": "P-1", "property": "a calculation that gave no result", "of": {"calculation": "the dielectric response"}, "method": {"name": "the dielectric response, for the crystal as relaxed in r²SCAN+U (U = 2.3 eV on Co)", "program": "dft"}, "notes": ["Perturbation theory here doesn't take r²SCAN+U with spin. So this calculation moves atoms for the vibrations and the Born charges, and takes the electronic permittivity from HSE06, or failing that from PBEsol. It also repeats the whole in PBEsol, for comparison.", "The remaining notes are on the crystal's structure and ground state.", "The crystal's structure is within 0.1 Å of space group P-3.", "In our tests on oxides, the gap in r²SCAN with a U missed measured ones by 0.5 eV on average, and was about as often too wide as too narrow.", "r²SCAN+U can choose the wrong magnetic order, or give one to a crystal that really has none.", "With a U, an order of the d orbitals can distort a crystal far more than it really does."], "structure": {"cell": {"a": 7.583, "b": 7.963, "c": 8.014, "alpha": 60.22, "beta": 89.96, "gamma": 89.93}, "sites": [["Co", "2i", 0.0493, 0.6663, 0.6654], ["Co", "2i", 0.4459, 0.6665, 0.6652], ["B", "2i", 0.1779, 0.9993, 0.9997], ["S", "2i", 0.2514, 0.0421, 0.3087], ["S", "2i", 0.2514, 0.3081, 0.6486], ["S", "2i", 0.2511, 0.6458, 0.0411], ["O", "1a", 0, 0, 0], ["O", "2i", 0.0902, 0.5785, 0.1552], ["O", "2i", 0.0911, 0.1577, 0.2618], ["O", "2i", 0.0908, 0.2601, 0.5814], ["O", "2i", 0.2478, 0.5142, 0.6015], ["O", "2i", 0.248, 0.6001, 0.882], ["O", "2i", 0.2478, 0.8813, 0.5123], ["O", "2i", 0.2591, 0.1927, 0.8658], ["O", "2i", 0.2586, 0.8645, 0.9404], ["O", "2i", 0.2596, 0.9405, 0.1917], ["O", "2i", 0.4114, 0.155, 0.2712], ["O", "2i", 0.4123, 0.2693, 0.575], ["O", "2i", 0.4117, 0.5718, 0.1532]], "relaxed_in": "r²SCAN+U (U = 2.3 eV on Co)", "starting_structure": "a calculated one from the Open Quantum Materials Database"}, "ground_state": {"method": "r²SCAN+U", "program": "dft", "energy_above_hull_meV_per_atom": 0, "magnetic_order": "ferrimagnetic"}, "notes_on_the_results": {"notes": ["It was stopped before it finished.", "The remaining notes are on the crystal's structure and ground state.", "The crystal's relaxation began in space group P-3 with 37 atoms in the primitive cell, and didn't keep that symmetry.", "Its opposed Co moments are equal, as in an antiferromagnet, and it counts as ferrimagnetic only because no symmetry relates their sites."]}, "run_times": {"this_calculation": ["r²SCAN+U finite-difference Γ-point phonons with their ground state, unfinished (37 atoms, 3×3×3 k-mesh, spin-polarised): 5.0 h on 16 vCPUs (Intel Xeon)."]}}